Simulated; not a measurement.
{"film": "amorphous SiO₂ of ordinary density, built by bond switching", "guest": "Cd", "method": "Plane-wave PAW DFT in our DFT code, at Γ, in fixed periodic cells with one added atom of the guest. Many starts were proposed by a learned potential, and r²SCAN found every structure here, with a cutoff of 330 eV, coarse grids and a held total spin. Energies are single points at those structures, with a free spin and the program's search for lower electronic states, in r²SCAN, r²SCAN+rVV10 and PBEsol at 570 eV, and in HSE06 and DD-PBE0 at 510 eV. (The cutoffs are smooth, and the program's warnings quote their upper ends, 10% higher.) Another method may prefer another site, spin or path than r²SCAN's. DD-PBE0 is PBE0 with 1/ε∞ of exact exchange, here 0.47. A full shell with a wide gap was tested for a magnetic state only in r²SCAN. There is no spin–orbit coupling, and no thermal or zero-point term. A cell's highest filled and lowest empty Kohn–Sham levels are given where they lie at the guest, shifted for its images, which can put them outside the gap.", "cells": "The film is modelled by 5 periodic cells, with no surface, which were chosen from 12 for a low energy and a wide gap. Each was built from chosen groups, with no dangling bond, by Wooten, Winer and Weaire's bond switching on our own rough springs, at a chosen 2.2 g/cm³, so its chemistry is assumed, and a deposited film has more defects. The learned potential PET-MAD-S 1.6 then relaxed each, with or without a brief anneal, and kept whichever of 50 or more local disturbances lowered it, and r²SCAN+rVV10 relaxed it to zero stress. This record uses 2 of them.", "check_against_measurements": "We found no measured energy of solution or charge level to check these against. Ten ions' bonds in silica, two silicate glasses and As₂Se₃ were a mean of 3.7% from those in X-ray absorption, and mostly too long, which missed our mark of 3%. The measured ions have compensating charges nearby, which these lack, and six are in a glass of another composition.", "known_errors": "Cells scatter by a median 0.14 eV, and in 10 trials another seed's first search moved the stablest energy by a mean of 0.15 eV (each about 6% of a typical one), and at worst by 0.65 eV. In cells four times as large, 9 energies at charge +1 moved by a mean of 0.02 eV (about 1%), 16 at +2 by 0.10 eV (2%), and 10 at higher charges by 0.25 eV (5%), and at worst by 0.53 eV. About a tenth of charged sites have a potential that is centred away from the guest, and can be further off. VASP's r²SCAN, at the same structures, differed from 21 energies of solution by a mean of 0.04 eV (1.5%). A search twice as hard found a site over 0.1 eV lower for 16 of 81 charges, and ended that much higher for 3. Real films have rarer and deeper sites, and other defects, than a few small cells do, and their density may differ.", "film_alone": {"atoms_in_a_cell": {"Si": 36, "O": 72}, "density_g_per_cm3": 2.27, "r²SCAN_permittivity_at_Γ_as_a_median_of_three_cells": {"static": 3.81, "optical": 2.13}, "gap_at_Γ_eV": {"r²SCAN": 6.45, "r²SCAN+rVV10": 6.32, "PBEsol": 5.72, "HSE06": 7.55, "DD-PBE0": 10.63}}, "definitions": "An energy of solution is that of moving one atom from its own crystal (hcp Cd, relaxed in each semilocal method on a dense mesh), or from the vacuum, to the lowest site found in a cell. Any electrons go to or from the middle of that method's gap. A real contact sets another Fermi level, and each eV higher adds the charge × 1 eV, so a negative energy needn't mean that the metal dissolves. A charge is the whole cell's, and needn't be the guest's oxidation state. Its images are corrected by Kumagai and Oba's scheme. Charges from 0 to +2 were tried. A learned potential relaxed over 100 starts in a cell, in its voids and its bonds, and at each charge r²SCAN relaxed the lowest few and some others. The guest replaces no atom, so a slow reaction with the film could end lower. A charge has values only if r²SCAN leaves no loose electron, hole or spin in the film in at least half of the cells, though the film's own bonds may take up or give a pair of electrons. A level under 0 or over the gap lies in a band. Two of the film's atoms count as bonded up to 0.33 Å over their covalent radii's sum, unless both are Si, Ge, B or P and they share two or more N, O or C neighbours. A bond is listed as broken or made only if their distance also changes by over 0.5 Å, and a metal's contacts with metals, Si or Ge aren't listed.", "stablest_charge_at_mid-gap": {"r²SCAN": "0", "r²SCAN+rVV10": "0", "PBEsol": "0", "HSE06": "0", "DD-PBE0": "+1"}, "its_mean_energy_of_solution_eV": {"from_its_crystal": {"r²SCAN": 0.98, "r²SCAN+rVV10": 0.94, "PBEsol": 1.18}, "from_the_free_atom": {"r²SCAN": -0.09, "r²SCAN+rVV10": -0.4, "PBEsol": -0.01, "HSE06": 0.17, "DD-PBE0": 0.14}}, "mean_charge_levels_over_the_valence_edge_eV": {"r²SCAN": {"+2/+1": 1.91, "+1/0": 2.53}, "r²SCAN+rVV10": {"+2/+1": 1.93, "+1/0": 2.54}, "PBEsol": {"+2/+1": 1.64, "+1/0": 2.08}, "HSE06": {"+2/+1": 2.71, "+1/0": 3.28}, "DD-PBE0": {"+2/+1": 4.71, "+1/0": 5.35}}, "methods_agree_on": {"the_stablest_charge": false, "the_sign_from_its_crystal": true, "the_sign_from_the_free_atom": false}, "by_charge": {"0": {"mean_from_its_crystal_eV": {"r²SCAN": 0.98, "r²SCAN+rVV10": 0.94, "PBEsol": 1.18}, "mean_from_the_free_atom_eV": {"r²SCAN": -0.09, "r²SCAN+rVV10": -0.4, "PBEsol": -0.01, "HSE06": 0.17, "DD-PBE0": 0.19}, "r²SCAN_lowest_sites": {"cell 1": {"from_its_crystal_eV": 1.0, "film's_bonds_changed": "none", "neighbours_Å": "none (the nearest is O at 3.23)", "guest's_Bader_charge_e": 0.11, "cell's_moment_μB": 0, "highest_filled_level": {"over_the_film's_valence_edge_eV": 3.07, "share_on_the_guest": 0.78}, "atoms_within_3.6_Å_of_the_guest_xyz": "O 1.86 -1.86 1.87; O -1.32 1.74 -2.53; O -2.67 2.01 -0.37; O 0.81 -2.66 -1.97; O -2.41 -0.73 -2.57"}, "cell 2": {"from_its_crystal_eV": 0.96, "film's_bonds_changed": "none", "neighbours_Å": "none (the nearest is O at 3.22)", "guest's_Bader_charge_e": 0.11, "cell's_moment_μB": 0, "highest_filled_level": {"over_the_film's_valence_edge_eV": 2.99, "share_on_the_guest": 0.79}, "atoms_within_3.6_Å_of_the_guest_xyz": "O -2.71 1.50 0.87; O 2.35 -2.10 -1.18; O -0.35 -1.88 2.98"}}}, "+1": {"mean_from_its_crystal_eV": {"r²SCAN": 1.68, "r²SCAN+rVV10": 1.55, "PBEsol": 1.96}, "mean_from_the_free_atom_eV": {"r²SCAN": 0.61, "r²SCAN+rVV10": 0.22, "PBEsol": 0.76, "HSE06": 0.67, "DD-PBE0": 0.14}, "r²SCAN_lowest_sites": {"cell 1": {"from_its_crystal_eV": 1.68, "charge_correction_in_that_eV": 0.42, "film's_bonds_changed": "none", "neighbours_Å": "O 2.48", "guest's_Bader_charge_e": 0.87, "cell's_moment_μB": 1.0, "guest's_Hirshfeld_moment_μB": 0.72, "highest_filled_level": {"over_the_film's_valence_edge_eV": 1.3, "share_on_the_guest": 0.68}, "lowest_empty_level": {"over_the_film's_valence_edge_eV": 2.58, "share_on_the_guest": 0.67}, "atoms_within_3.6_Å_of_the_guest_xyz": "O 1.90 0.42 -1.55; O 0.81 -2.49 -0.85; O 2.02 -1.61 1.27; O -1.66 -1.93 -1.37; O -0.31 2.74 -1.14; O -1.53 2.38 1.06; O 2.53 1.83 0.53; Si 2.74 1.76 -1.06; Si 2.09 -2.79 0.15; Si -0.47 -3.01 -1.71; Si -1.66 3.15 -0.34"}, "cell 2": {"from_its_crystal_eV": 1.68, "charge_correction_in_that_eV": 0.43, "film's_bonds_changed": "none", "neighbours_Å": "O 2.57, O 2.64, O 2.66", "guest's_Bader_charge_e": 0.86, "cell's_moment_μB": 1.0, "guest's_Hirshfeld_moment_μB": 0.7, "highest_filled_level": {"over_the_film's_valence_edge_eV": 1.55, "share_on_the_guest": 0.66}, "lowest_empty_level": {"over_the_film's_valence_edge_eV": 2.78, "share_on_the_guest": 0.64}, "atoms_within_3.6_Å_of_the_guest_xyz": "O 0.74 1.25 -2.11; O 1.90 -1.79 -0.41; O -0.98 2.38 0.67; O -2.39 0.26 -1.34; O 0.58 -1.14 -2.57; O -2.90 -1.31 0.68; O -1.52 1.05 2.83; Si 0.36 0.25 -3.36; Si 1.88 -1.94 -2.05; Si -3.41 0.04 -0.07; Si -2.16 2.06 1.76"}}}, "+2": {"mean_from_its_crystal_eV": {"r²SCAN": 2.99, "r²SCAN+rVV10": 2.79, "PBEsol": 3.18}, "mean_from_the_free_atom_eV": {"r²SCAN": 1.92, "r²SCAN+rVV10": 1.46, "PBEsol": 1.98, "HSE06": 1.73, "DD-PBE0": 0.74}, "r²SCAN_lowest_sites": {"cell 1": {"from_its_crystal_eV": 2.98, "charge_correction_in_that_eV": 1.61, "film's_bonds_changed": "none", "neighbours_Å": "O 2.18, O 2.24, O 2.27, O 2.49, O 2.68", "guest's_Bader_charge_e": 1.46, "cell's_moment_μB": 0, "lowest_empty_level": {"over_the_film's_valence_edge_eV": 2.3, "share_on_the_guest": 0.5}, "atoms_within_3.6_Å_of_the_guest_xyz": "O 0.29 1.60 1.45; O 1.16 -1.63 -1.01; O -1.90 -0.28 -1.22; O -0.61 1.87 -1.53; O 2.43 -0.62 0.93; Si -1.86 1.06 -2.21; Si 2.73 -1.37 -0.49; O -2.36 1.67 1.40; Si -1.07 2.07 2.30; Si 1.46 2.79 1.14; O -1.03 -3.00 1.10; Si -2.43 -1.81 -1.65; O 2.77 1.94 0.78; O -1.07 -2.56 -2.11; Si 0.47 -2.95 -1.82"}, "cell 2": {"from_its_crystal_eV": 3.01, "charge_correction_in_that_eV": 1.64, "film's_bonds_changed": "none", "neighbours_Å": "O 2.24, O 2.29, O 2.34, O 2.35, O 2.62", "guest's_Bader_charge_e": 1.45, "cell's_moment_μB": 0, "lowest_empty_level": {"over_the_film's_valence_edge_eV": 2.21, "share_on_the_guest": 0.49}, "atoms_within_3.6_Å_of_the_guest_xyz": "O -0.60 1.88 1.06; O -0.38 -2.20 0.50; O 0.34 0.10 -2.32; O 2.17 0.58 -0.69; O 1.99 -1.44 0.92; O 1.71 1.38 1.93; O -2.80 1.21 0.18; Si 1.93 0.59 -2.33; Si -2.18 1.60 1.60; Si 3.12 -0.44 0.26; Si 1.09 -2.81 1.08; Si 0.59 2.52 2.01; O -2.13 0.34 2.59; Si -1.89 -2.84 0.13"}}}}, "doubts": ["Some of these results are doubtful; see the notes after them."], "notes_on_the_results": {"doubts": ["No lower charge than the stablest was tried."]}, "run_times": ["the guest's starting places, by geometry alone, 2 runs: 12 to 13 s each on 4 vCPUs (AMD EPYC 9755).", "relaxations with a learned potential, and not DFT, 12 runs (109 atoms): 5 to 29 s each on one shared H100.", "relaxations at each charge, in r²SCAN at the searches' cutoff, in our DFT code, 2 runs (109 atoms): 45 to 53 s each on one H100.", "single points in r²SCAN, then r²SCAN+rVV10, then PBEsol, with the search for lower states, in our DFT code, 8 runs (108 to 109 atoms): 51 to 221 s each on 8 vCPUs (AMD EPYC, AMD EPYC 9755).", "single points in HSE06, then DD-PBE0, with the search for lower states, in our DFT code, 2 runs (108 atoms): 14 to 21 s each on one H200.", "single points in HSE06, then DD-PBE0, with the search for lower states, in our DFT code, 6 runs (109 atoms): 15 to 32 s each on one H100.", "relaxations of the film with the guest taken out, in r²SCAN at the searches' cutoff, in our DFT code, 2 runs (108 atoms): 111 to 128 s each on 4 vCPUs (AMD EPYC 9755).", "the free atom in r²SCAN, in our DFT code (1 atoms): 21 s on 8 vCPUs (AMD EPYC).", "the free atom in r²SCAN+rVV10, in our DFT code (1 atoms): 33 s on 8 vCPUs (AMD EPYC).", "the free atom in PBEsol, in our DFT code (1 atoms): 8 s on 8 vCPUs (AMD EPYC).", "the free atom in HSE06, in our DFT code (1 atoms): 29 s on 8 vCPUs (AMD EPYC).", "the free atom in DD-PBE0, in our DFT code (1 atoms): 39 s on 8 vCPUs (AMD EPYC).", "the guest's own crystal, relaxed in r²SCAN, in our DFT code (2 atoms): 21 s on 8 vCPUs (AMD EPYC).", "the guest's own crystal, relaxed in r²SCAN+rVV10, in our DFT code (2 atoms): 26 s on 8 vCPUs (AMD EPYC).", "the guest's own crystal, relaxed in PBEsol, in our DFT code (2 atoms): 16 s on 8 vCPUs (AMD EPYC)."]}